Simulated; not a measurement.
{"formula": "KCu4AsS4", "space_group": "P2_1", "property": "the band gap in LAK, TASK, mTASK or HLE17, semilocal stand-ins for a hybrid", "method": {"name": "a meta-GGA made for gaps, starting from the crystal as relaxed in r²SCAN", "program": "VASP 6.6.1", "settings": {"functional": "mTASK"}, "run_in": "mTASK", "in_general": "Each meta-GGA is self-consistent on the ground state's structure and magnetic order, without spin–orbit coupling. Against measured gaps, our mean signed errors for s–p semiconductors and for insulators over 4.5 eV were: TASK +0.1 and −0.5 eV, mTASK +0.4 and +0.5, LAK −0.2 and −2.4, HLE17 −0.3 and −1.7, and r²SCAN −0.6 and −2.5. All were low for oxides with empty d shells, and TASK averaged −0.7 in oxides and fluorides. VASP gives the levels, and our own scripts find the band edges. Any check in GPAW calls Libxc through a wrapper of our own for LAK and HLE17, and makes some of its PAW files afresh."}, "structure": {"cell": {"a": 6.498, "b": 6.388, "c": 9.571, "beta": 102.97}, "sites": [["K", "2a", 0.1749, 0, 0.1363], ["Cu", "2a", 0.1347, 0.4907, 0.3889], ["Cu", "2a", 0.2065, 0.143, 0.5462], ["Cu", "2a", 0.4242, 0.1156, 0.8739], ["Cu", "2a", 0.48, 0.8543, 0.514], ["As", "2a", 0.3014, 0.6392, 0.7474], ["S", "2a", 0.0375, 0.4421, 0.6017], ["S", "2a", 0.1138, 0.9059, 0.8082], ["S", "2a", 0.3438, 0.4379, 0.9481], ["S", "2a", 0.4391, 0.622, 0.341]], "relaxed_in": "r²SCAN", "starting_structure": "a measured one from the Crystallography Open Database"}, "values": {"band_gap_in_mTASK_in_eV": 1.81, "excess_of_the_least_direct_gap_over_the_band_gap_in_mTASK_in_eV": 0.05}, "notes_on_the_results": {"notes": ["Band gap in mTASK, by VASP, on the structure that r²SCAN gave: 1.81 eV, indirect, from Γ to the zone-boundary point k = (0, 0, 0.5). The least direct gap is 1.86 eV, at a point near k = (0.2, 0, −0.14). Here k is in the reciprocal axes of the conventional cell.", "Band gap in r²SCAN itself, by our DFT code in the ground state: 1.43 eV, indirect, from a point near k = (0.15, 0, −0.1) to the zone-boundary point k = (0, 0, 0.5)."]}, "run_times": {"this_calculation": ["VASP, mTASK ground state and band-edge search (20 atoms, 24 k-points): 39 min on 16 vCPUs (AMD EPYC)."]}}